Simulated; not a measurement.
{"formula": "Nb2MnNi9", "space_group": "P4/mmm", "property": "orbital make-up of the electronic states", "method": {"name": "r²SCAN, with Löwdin's projections of the states", "program": "our DFT code", "known_error": "In our tests on 61 crystals, our DFT code and VASP agreed within 0.05 eV on a centre and 1 point on a share nine times in ten, but another choice of orbitals often changes a share by 10 to 60% of itself, and typically moves a centre by 0.1 eV, or by 0.3 for an early metal's d and 0.7 for a metal's p."}, "notes": ["Our DFT code projects the states on free atoms' orbitals, made orthogonal by Löwdin's method, and our own script averages over energy, so counts and shares are approximate.", "A shell's centre is the mean energy of the middle 80% of its filled states, over all its element's atoms, and its marks are the means around their 10% and 90% points. Its count includes its share of the bonds, so a formally empty shell has one too.", "Energies are from the Fermi level, and states are counted down to −12 eV, or −17 for Nb 4d. A shell may have gaps between its marks, so its centre is a mean and needn't be a level. Weight in a distant band can pull a mark far out, and the centre too.", "Densities of states are of both spins, and are converged to about 5%, except beside narrow peaks and in dips. Those at the Fermi level are averaged over about 0.1 eV, so beside a steep edge they take in its tail.", "The rest of the states lies in shells that aren't named, such as most elements' outer s, or in no orbital, as between the atoms. Most metals' empty p shells aren't projected on, so their neighbours' counts and shares take in part of that weight.", "The remaining notes are on the crystal's structure and ground state.", "r²SCAN can give a metal moments that are too large, or that the real one lacks, and can choose the wrong order."], "caution": "The crystal's structure or ground state is in some doubt; see the notes after the results.", "values": {"filled_shells": {"Nb 4d": {"electrons_per_atom": 4.4, "centre_eV": -3.99, "lower_mark_eV": -5.8, "upper_mark_eV": -1.6}, "Mn 3d": {"electrons_per_atom": 5.6, "centre_eV": -3.16, "lower_mark_eV": -5.0, "upper_mark_eV": -1.2}, "Ni 3d": {"electrons_per_atom": 8.8, "centre_eV": -2.62, "lower_mark_eV": -4.4, "upper_mark_eV": -1.2}}, "states_at_the_fermi_level_per_eV_per_atom": 0.26, "mean_states_per_eV_per_atom_in_ranges_from_the_fermi_level": {"−1.5 to 0 eV": 0.89, "−0.3 to 0 eV": 0.11, "0 to 0.3 eV": 1.14, "0 to 1.5 eV": 0.98}, "shares_at_the_fermi_level_percent": {"Ni 3d": 42, "Nb 4d": 37, "Mn 3d": 1, "the rest": 20}, "states_at_the_fermi_level_per_eV_per_atom_of_its_element": {"Nb 4d": 0.58, "Mn 3d": 0.031, "Ni 3d": 0.15}}, "structure": {"cell": {"a": 3.622, "c": 10.801}, "sites": [["Nb", "2g", 0, 0, 0.3257], ["Mn", "1a", 0, 0, 0], ["Ni", "1c", 0.5, 0.5, 0], ["Ni", "2e", 0, 0.5, 0.5], ["Ni", "2h", 0.5, 0.5, 0.3351], ["Ni", "4i", 0, 0.5, 0.1655]], "relaxed_in": "r²SCAN", "starting_structure": "a calculated one from the Alexandria database"}, "ground_state": {"method": "r²SCAN", "program": "our DFT code", "energy_above_hull_meV_per_atom": 36, "magnetic_order": "antiferromagnetic", "kind_of_order_is_decided_in_this_method": false}, "notes_on_the_results": {"notes": ["Within 1.5 eV of the Fermi level the density of states, per eV and atom and averaged over about 0.1 eV, is highest (1.77) at −1.30 eV. Within 1.5 eV of the Fermi level it is lowest (0.087) at −0.20 eV.", "The remaining notes are on the crystal's structure and ground state.", "The magnetic order is undecided, since the lowest states are too close to rank with confidence."]}, "run_times": {"this_property": ["Our DFT code, r²SCAN single point with density of states (24 atoms, 300 k-points, 972-point k-mesh for the density of states, spin-polarised): 1.7 min on 16 vCPUs (AMD EPYC)."]}}